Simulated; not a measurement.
{"molecule": "Y(NH2)(NMe2)2", "what": "How amidobis(dimethylamido)yttrium ionises, takes up an electron and breaks into ions, in the gas", "formula": "C4H14N3Y", "ligands": {"NH2": "amido", "NMe2": "dimethylamido"}, "about": "Each species is calculated as one molecule in vacuum, in its lowest form found. Molecules are chosen to fill series, and some have never been made.", "series": ["The ions of M(NH2)(NMe2)2, in the gas", "The ions of Y(NMe2)2X, in the gas", "The ions of Y(NH2)X2, in the gas", "The ions of Y(NH2)₃₋ₙ(NMe2)ₙ, in the gas", "Ions by the loss of NH2 from M(NH2)(NMe2)2, in the gas", "Ions by the loss of X from Y(NMe2)2X, in the gas", "Ions by the loss of NH2 from Y(NH2)X2, in the gas", "Ions by the loss of NMe2 from M(NH2)(NMe2)2, in the gas", "Ions by the loss of NMe2 from Y(NMe2)2X, in the gas", "Ions by the loss of X from Y(NH2)X2, in the gas"], "method": {"program": "PySCF 2.15.1, with density fitting. Our own code converges most of its orbitals, by direct minimisation, moves the atoms, and does some of its sums in a faster order.", "structures": "Relaxed in ωB97X-D3(BJ) and def2-TZVP (def2-SVP on C and H past 12 atoms), with core potentials beyond Kr, and with diffuse s and p functions for an anion. Differences of its forces gave the harmonic vibrations. Hirshfeld's charges and spins rest on spherical, spin-restricted Hartree–Fock atoms in their ground configurations, with fractional fillings.", "search": "A neutral's shapes, conformers and spins were searched with the learned potential OrbMol-v2, and then with DFT. Each ion was relaxed in its likely spins, first in def2-SVP, from the neutral's structure, from forms that the potential proposed and, with up to 8 atoms, from stretched and bent ones. NMe2⁺ also started with a hydrogen moved on to the radical's N, O or S. An ion is given in the lowest form that any start reached, even if its bonds changed. Other isomers weren't searched for, and may lie lower.", "energies": "Differences of single points on those structures, with all electrons and scalar relativity (X2C), in x2c-TZVPPall with diffuse s, p and d functions (on H, x2c-TZVPall with a diffuse s). Each electronic state is the lowest found in ωB97X-D3(BJ), and the other methods start from it. Open shells are unrestricted, and so is a singlet where that was found to lower it. The main method is ωB97M-V, whose VV10 term is added after convergence, and B2GP-PLYP is a double hybrid. Each species has the spin that is lowest in ωB97M-V, unless all three other functionals put another lower. PBE0, and r²SCAN more so, tend to spread a hole or an extra electron too widely, which makes such ions too stable. An anion counts only if it holds its electron, in ωB97M-V and at its own structure, since the energy of one that doesn't depends on the basis.", "CCSD(T)": "On BHandHLYP's determinant of the same state, in x2c-QZVPPall with diffuse s to f functions (on H, x2c-TZVPPall with diffuse s and p). The empty orbitals are cut to the natural ones with fillings over about 10⁻⁴, and MP2 adds the rest. The valence is correlated, with the outer core of groups 1 to 12 and the filled d shell of groups 13 and 14. It isn't extrapolated to a complete basis.", "shared_terms": "Every method's value includes the same spin–orbit shift, from two-component X2C with Boettger's screening, in a split-valence basis, with 30% exact and 70% non-collinear Slater exchange, whose spin part is scaled where a transition metal's spin would otherwise change. In tests that scaling itself lowered a state by up to 0.14 eV (2% of an ionisation energy), and which states had it isn't recorded. The shift can also miss much of a degenerate level's lowering, which matters most in small radicals of heavy metals. Adiabatic values and thresholds are for 0 K, with the same unscaled zero-point energies. Vertical ones have none. An affinity is positive where the anion lies below the neutral.", "neutrals_whose_search_was_refined_in_PBE0-D3(BJ)_in_dft": ["Y(NH2)(NMe2)2", "Y(NMe2)2", "NH2", "NMe2"]}, "checks_against_measurements": ["On 24 measured vertical ionisation energies of transition metals' compounds (d⁰ and d¹⁰ halides and oxides, metallocenes and two carbonyls), ωB97M-V is off by a mean of 0.22 eV (2.3%), which passes the limit of 5% that was set beforehand, as do its trends. It had no case like this one, so this counts as unchecked.", "On 23 measured adiabatic ionisation energies of transition metals' compounds (small oxides, carbonyls, Cp compounds and three monofluorides), ωB97M-V is off by a mean of 0.22 eV (2.9%), which passes the limit of 5% that was set beforehand, as do its trends. It had no case like this one, so this counts as unchecked.", "On 36 measured adiabatic electron affinities of transition metals' compounds (mostly oxides and carbonyls, with only two halides), ωB97M-V is off by a mean of 0.20 eV (9.8%), which passes the limit of 12% that was set beforehand, as do its trends. It had no case like this one, so this counts as unchecked.", "On 14 measured vertical detachment energies (two thirds of them of metal halides' closed-shell anions), ωB97M-V is off by a mean of 0.13 eV (2.7%), but that is too few to judge. It gave no value for 1 more. Its mean signed error is -2.0%, and its largest is 0.22 eV. Its differences between related molecules are 17% off, and 5 of the 5 that are clearly not zero have the right sign. The other methods' mean errors are PBE0-D3(BJ) 11.1% on 14, r²SCAN-D4 15.0% on 14, B2GP-PLYP-D3(BJ) 5.4% on 14, CCSD(T) 1.2% on 14.", "On 16 measured thresholds of dissociative ionisation (of halomethanes, three hydrides and three carbonyls), ωB97M-V is off by a mean of 0.25 eV (2.1%), which passes the limit of 3% that was set beforehand, as do its trends. It had no case like this one, so this counts as unchecked.", "Vertical affinities and the other thresholds have no check of their own."], "check_of_the_search": "120 of these molecules, of up to 25 atoms, were drawn at random and calculated again from other starts, with twice the search. Of 63 main-group ones, 59 kept their ionisation energies and adiabatic affinity within 0.05 eV (about 0.5% of an ionisation energy), and in 1 a value changed by over 0.2 eV or only one search found the ion. Of 57 with a transition metal, 54 kept their ionisation energies and adiabatic affinity within 0.05 eV (about 0.5% of an ionisation energy), and in none a value changed by over 0.2 eV or only one search found the ion.", "check_in_a_second_code": "Psi4 1.11 repeated ωB97M-V's single points for 56 small molecules drawn at random, from its own first guess and with no search for the electronic state. Of 99 adiabatic ionisation energies and affinities, 88 agree within 0.02 eV (about 0.2% of an ionisation energy, or 1% of an affinity), and 9 differ by over 0.1 eV. In 8 of those Psi4's total energies are the higher, as they would be if it stopped in a higher state. The median difference is 0.3 meV. ", "ionisation": {"vertical_ionisation_energy": {"eV": {"ωB97M-V": 7.54, "PBE0-D3(BJ)": 7.04, "r²SCAN-D4": 6.74, "B2GP-PLYP-D3(BJ)": 7.53, "CCSD(T)": 7.59}, "agreement": "They agree on its sign, and span 0.85 eV (11% of ωB97M-V's).", "of_which_eV": {"spin–orbit": 0.0}}, "adiabatic_ionisation_energy": {"eV": {"ωB97M-V": 6.98, "PBE0-D3(BJ)": 6.81, "r²SCAN-D4": 6.65, "B2GP-PLYP-D3(BJ)": 6.98, "CCSD(T)": 7.07}, "agreement": "They agree on its sign, and span 0.42 eV (6% of ωB97M-V's).", "of_which_eV": {"zero-point": -0.02, "spin–orbit": 0.0}}, "the_ion's_relaxation_from_the_neutral's_structure_in_ωB97M-V_eV": -0.54, "the_orbital_that_is_emptied_in_ωB97M-V": {"percent_on": {"N 2p": 73, "H 1s": 18}, "rms_radius_Å": 1.8, "without_that_electron_it_is_a": "doublet"}}, "attachment": {"adiabatic_electron_affinity": {"eV": {"ωB97M-V": 0.24, "PBE0-D3(BJ)": 0.39, "r²SCAN-D4": 0.45, "B2GP-PLYP-D3(BJ)": 0.34, "CCSD(T)": 0.42}, "agreement": "They agree on its sign, and span 0.21 eV (88% of ωB97M-V's).", "of_which_eV": {"zero-point": 0.07, "spin–orbit": 0.0}}, "anion's_vertical_detachment_energy": {"eV": {"ωB97M-V": 0.5, "PBE0-D3(BJ)": 0.66, "r²SCAN-D4": 0.65, "B2GP-PLYP-D3(BJ)": 0.6, "CCSD(T)": 0.68}, "agreement": "They agree on its sign, and span 0.18 eV (36% of ωB97M-V's).", "of_which_eV": {"spin–orbit": 0.0}}, "the_extra_electron's_orbital_in_the_relaxed_anion_in_ωB97M-V": {"percent_on": {"Y 5s": 42, "Y 4d": 18, "beyond the free atoms' filled and partly filled shells": 35}, "rms_radius_Å": 2.9, "without_that_electron_it_is_a": "singlet"}, "notes": ["At the neutral's structure, Y(NH2)(NMe2)2⁻ isn't bound in these calculations, so no vertical affinity is given."]}, "breaking": {"a_threshold_is": "The least energy that an electron has to bring, for two parts at rest in their lowest forms. An ion can appear later than that, since no barrier or rate of breaking is calculated, and attachment happens only at the molecule's resonances, which aren't calculated either. A negative threshold means that the step gives out energy. To break a bond into neutrals or an ion pair, an electron usually has to excite the molecule first, which can take several eV more than the energy given. Only the breaks that are listed were calculated, and another, such as one within a ligand or the loss of H2 or HX, may need less.", "breaks": [{"parts": [{"species": "Y(NMe2)2", "name": "bis(dimethylamido)yttrium", "spins": {"Y(NMe2)2": "doublet", "Y(NMe2)2⁺": "singlet", "Y(NMe2)2⁻": "singlet"}, "in_ωB97M-V_eV": {"adiabatic ionisation energy": 5.11, "adiabatic electron affinity": 0.76}}, {"species": "NH2", "name": "amino radical", "spins": {"NH2": "doublet", "NH2⁺": "triplet", "NH2⁻": "singlet"}, "in_ωB97M-V_eV": {"adiabatic ionisation energy": 11.11, "adiabatic electron affinity": 0.67}}], "thresholds": [{"bond dissociation energy at 0 K": "Y(NH2)(NMe2)2 → Y(NMe2)2 + NH2", "eV": {"ωB97M-V": 4.22, "PBE0-D3(BJ)": 3.99, "r²SCAN-D4": 3.93, "B2GP-PLYP-D3(BJ)": 4.11, "CCSD(T)": 4.14}, "agreement": "They agree on its sign, and span 0.29 eV (7% of ωB97M-V's).", "of_which_eV": {"zero-point": -0.13, "spin–orbit": 0.0}}, {"dissociative ionisation": "e⁻ + Y(NH2)(NMe2)2 → Y(NMe2)2⁺ + NH2 + 2 e⁻", "eV": {"ωB97M-V": 9.34, "PBE0-D3(BJ)": 9.16, "r²SCAN-D4": 9.06, "B2GP-PLYP-D3(BJ)": 9.28, "CCSD(T)": 9.37}, "agreement": "They agree on its sign, and span 0.31 eV (3% of ωB97M-V's).", "of_which_eV": {"zero-point": -0.11, "spin–orbit": 0.0}, "dissociation_energy_of_Y(NH2)(NMe2)2⁺_into_these_in_ωB97M-V_eV": 2.36}, {"dissociative ionisation": "e⁻ + Y(NH2)(NMe2)2 → Y(NMe2)2 + NH2⁺ + 2 e⁻", "eV": {"ωB97M-V": 15.33, "PBE0-D3(BJ)": 15.08, "r²SCAN-D4": 15.01, "B2GP-PLYP-D3(BJ)": 15.19, "CCSD(T)": 15.27}, "agreement": "They agree on its sign, and span 0.32 eV (2% of ωB97M-V's).", "of_which_eV": {"zero-point": -0.2, "spin–orbit": 0.0}, "dissociation_energy_of_Y(NH2)(NMe2)2⁺_into_these_in_ωB97M-V_eV": 8.35}, {"dissociative attachment": "e⁻ + Y(NH2)(NMe2)2 → Y(NMe2)2⁻ + NH2", "eV": {"ωB97M-V": 3.46, "PBE0-D3(BJ)": 3.37, "r²SCAN-D4": 3.35, "B2GP-PLYP-D3(BJ)": 3.42, "CCSD(T)": 3.23}, "agreement": "They agree on its sign, and span 0.23 eV (7% of ωB97M-V's).", "of_which_eV": {"zero-point": -0.18, "spin–orbit": 0.0}, "dissociation_energy_of_Y(NH2)(NMe2)2⁻_into_these_in_ωB97M-V_eV": 3.7}, {"dissociative attachment": "e⁻ + Y(NH2)(NMe2)2 → Y(NMe2)2 + NH2⁻", "eV": {"ωB97M-V": 3.55, "PBE0-D3(BJ)": 3.45, "r²SCAN-D4": 3.4, "B2GP-PLYP-D3(BJ)": 3.47, "CCSD(T)": 3.42}, "agreement": "They agree on its sign, and span 0.15 eV (4% of ωB97M-V's).", "of_which_eV": {"zero-point": -0.14, "spin–orbit": 0.0}, "dissociation_energy_of_Y(NH2)(NMe2)2⁻_into_these_in_ωB97M-V_eV": 3.79}, {"ion pair": "e⁻ + Y(NH2)(NMe2)2 → Y(NMe2)2⁺ + NH2⁻ + e⁻", "eV": {"ωB97M-V": 8.67, "PBE0-D3(BJ)": 8.62, "r²SCAN-D4": 8.53, "B2GP-PLYP-D3(BJ)": 8.64, "CCSD(T)": 8.65}, "agreement": "They agree on its sign, and span 0.14 eV (2% of ωB97M-V's).", "of_which_eV": {"zero-point": -0.12, "spin–orbit": 0.0}}]}, {"parts": [{"species": "Y(NH2)(NMe2)", "name": "amido(dimethylamido)yttrium", "spins": {"Y(NH2)(NMe2)": "doublet", "Y(NH2)(NMe2)⁺": "singlet", "Y(NH2)(NMe2)⁻": "singlet"}, "in_ωB97M-V_eV": {"adiabatic ionisation energy": 5.23, "adiabatic electron affinity": 0.75}}, {"species": "NMe2", "name": "dimethylaminyl radical", "spins": {"NMe2": "doublet", "NMe2⁺": "singlet", "NMe2⁻": "singlet"}, "in_ωB97M-V_eV": {"adiabatic ionisation energy, to NMe2⁺ (rearranged)": 5.76, "adiabatic electron affinity": 0.47}, "notes": ["NMe2⁺ has 1 stretched or broken C–H bond (1.97 Å) and 1 new N–H contact at a bonding distance (1.02 Å).", "In the search's def2-SVP, the lowest form with the neutral's bonds is a triplet 3.2 eV higher, which may not be a minimum."]}], "thresholds": [{"bond dissociation energy at 0 K": "Y(NH2)(NMe2)2 → Y(NH2)(NMe2) + NMe2", "eV": {"ωB97M-V": 3.61, "PBE0-D3(BJ)": 3.42, "r²SCAN-D4": 3.33, "B2GP-PLYP-D3(BJ)": 3.61, "CCSD(T)": 3.64}, "agreement": "They agree on its sign, and span 0.31 eV (9% of ωB97M-V's).", "of_which_eV": {"zero-point": -0.1, "spin–orbit": 0.0}}, {"dissociative ionisation": "e⁻ + Y(NH2)(NMe2)2 → Y(NH2)(NMe2)⁺ + NMe2 + 2 e⁻", "eV": {"ωB97M-V": 8.85, "PBE0-D3(BJ)": 8.71, "r²SCAN-D4": 8.58, "B2GP-PLYP-D3(BJ)": 8.92, "CCSD(T)": 9.0}, "agreement": "They agree on its sign, and span 0.42 eV (5% of ωB97M-V's).", "of_which_eV": {"zero-point": -0.07, "spin–orbit": 0.0}, "dissociation_energy_of_Y(NH2)(NMe2)2⁺_into_these_in_ωB97M-V_eV": 1.87}, {"dissociative ionisation": "e⁻ + Y(NH2)(NMe2)2 → Y(NH2)(NMe2) + NMe2⁺ (rearranged) + 2 e⁻", "eV": {"ωB97M-V": 9.37, "PBE0-D3(BJ)": 9.31, "r²SCAN-D4": 9.32, "B2GP-PLYP-D3(BJ)": 9.34, "CCSD(T)": 9.37}, "agreement": "They agree on its sign, and span 0.06 eV (1% of ωB97M-V's).", "of_which_eV": {"zero-point": 0.05, "spin–orbit": 0.0}, "dissociation_energy_of_Y(NH2)(NMe2)2⁺_into_these_in_ωB97M-V_eV": 2.39}, {"dissociative attachment": "e⁻ + Y(NH2)(NMe2)2 → Y(NH2)(NMe2)⁻ + NMe2", "eV": {"ωB97M-V": 2.86, "PBE0-D3(BJ)": 2.78, "r²SCAN-D4": 2.76, "B2GP-PLYP-D3(BJ)": 2.88, "CCSD(T)": 2.72}, "agreement": "They agree on its sign, and span 0.16 eV (6% of ωB97M-V's).", "of_which_eV": {"zero-point": -0.14, "spin–orbit": 0.0}, "dissociation_energy_of_Y(NH2)(NMe2)2⁻_into_these_in_ωB97M-V_eV": 3.1}, {"dissociative attachment": "e⁻ + Y(NH2)(NMe2)2 → Y(NH2)(NMe2) + NMe2⁻", "eV": {"ωB97M-V": 3.15, "PBE0-D3(BJ)": 3.02, "r²SCAN-D4": 2.93, "B2GP-PLYP-D3(BJ)": 3.14, "CCSD(T)": 3.13}, "agreement": "They agree on its sign, and span 0.22 eV (7% of ωB97M-V's).", "of_which_eV": {"zero-point": -0.18, "spin–orbit": 0.0}, "dissociation_energy_of_Y(NH2)(NMe2)2⁻_into_these_in_ωB97M-V_eV": 3.38}, {"ion pair": "e⁻ + Y(NH2)(NMe2)2 → Y(NH2)(NMe2)⁺ + NMe2⁻ + e⁻", "eV": {"ωB97M-V": 8.38, "PBE0-D3(BJ)": 8.31, "r²SCAN-D4": 8.18, "B2GP-PLYP-D3(BJ)": 8.45, "CCSD(T)": 8.49}, "agreement": "They agree on its sign, and span 0.31 eV (4% of ωB97M-V's).", "of_which_eV": {"zero-point": -0.15, "spin–orbit": 0.0}}]}], "notes": ["In ωB97M-V the lowest dissociative ionisation here is e⁻ + Y(NH2)(NMe2)2 → Y(NH2)(NMe2)⁺ + NMe2 + 2 e⁻, at 8.85 eV. It's the lowest in the other methods too.", "In ωB97M-V the lowest dissociative attachment here is e⁻ + Y(NH2)(NMe2)2 → Y(NH2)(NMe2)⁻ + NMe2, at 2.86 eV. It's the lowest in the other methods too."]}, "structures": [{"species": "Y(NH2)(NMe2)2", "spin": "singlet", "in_ωB97X-D3(BJ)": {"parts": [{"part": "Y", "count": 1, "Hirshfeld_charge_e": 0.84}, {"part": "NH2", "count": 1, "distances_Å": {"Y–N": 2.168}, "Hirshfeld_charge_e": -0.31}, {"part": "NMe2", "count": 2, "distances_Å": {"Y–N": 2.149}, "Hirshfeld_charge_e": -0.26}], "angles_degrees": {"N–Y–N": [119, 122]}, "zero_point_energy_eV": 5.07, "atoms_Å": "Y 0.000 0.000 0.000; N -2.019 0.779 0.130; H -2.765 0.664 -0.547; H -2.413 1.336 0.881; C 1.806 -1.818 -2.059; N 0.561 -1.171 -1.712; C -0.457 -1.373 -2.723; H 1.695 -2.917 -2.174; H 2.232 -1.438 -3.011; H 2.564 -1.649 -1.273; H -0.707 -2.444 -2.871; H -1.397 -0.862 -2.436; H -0.163 -0.970 -3.715; C 2.764 0.024 1.775; N 1.384 0.415 1.590; C 0.894 1.220 2.690; H 2.914 -0.580 2.694; H 3.445 0.897 1.851; H 3.112 -0.587 0.924; H -0.163 1.508 2.521; H 1.465 2.163 2.820; H 0.929 0.685 3.662"}}, {"species": "Y(NH2)(NMe2)2⁺", "spin": "doublet", "⟨S²⟩_in_ωB97M-V": 0.76, "starts_relaxed": {"by the learned potential": 30, "by DFT": 3}, "in_ωB97X-D3(BJ)": {"parts": [{"part": "Y", "count": 1, "Hirshfeld_charge_e": 0.97, "Hirshfeld_spin": 0.01}, {"part": "NH2", "count": 1, "distances_Å": {"Y–N": 2.1}, "Hirshfeld_charge_e": -0.22, "Hirshfeld_spin": 0.0}, {"part": "NMe2", "count": 1, "distances_Å": {"Y–N": 2.397}, "Hirshfeld_charge_e": 0.35, "Hirshfeld_spin": 0.95}, {"part": "NMe2", "count": 1, "distances_Å": {"Y–N": 2.068}, "Hirshfeld_charge_e": -0.1, "Hirshfeld_spin": 0.03}], "angles_degrees": {"N–Y–N": [100, 106, 114]}, "zero_point_energy_eV": 5.051, "atoms_Å": "Y 0.000 0.000 0.000; N -1.933 0.790 -0.225; H -2.749 0.424 -0.705; H -2.224 1.675 0.182; C 2.017 -1.034 -2.640; N 0.875 -0.267 -2.215; C 0.327 0.599 -3.231; H 1.821 -1.541 -3.601; H 2.873 -0.351 -2.804; H 2.307 -1.778 -1.883; H -0.062 -0.012 -4.068; H -0.487 1.214 -2.824; H 1.119 1.248 -3.648; C 2.656 0.690 0.842; N 1.362 1.349 0.776; C 1.388 2.718 1.260; H 3.059 0.637 1.870; H 3.419 1.172 0.202; H 2.582 -0.367 0.487; H 0.384 3.164 1.191; H 2.078 3.345 0.667; H 1.711 2.771 2.316"}}, {"species": "Y(NH2)(NMe2)2⁻", "spin": "doublet", "⟨S²⟩_in_ωB97M-V": 0.75, "starts_relaxed": {"by the learned potential": 30, "by DFT": 3}, "in_ωB97X-D3(BJ)": {"parts": [{"part": "Y", "count": 1, "Hirshfeld_charge_e": 0.2, "Hirshfeld_spin": 0.87}, {"part": "NH2", "count": 1, "distances_Å": {"Y–N": 2.196}, "Hirshfeld_charge_e": -0.37, "Hirshfeld_spin": 0.03}, {"part": "NMe2", "count": 2, "distances_Å": {"Y–N": 2.189}, "Hirshfeld_charge_e": -0.41, "Hirshfeld_spin": 0.05}], "angles_degrees": {"N–Y–N": [106, 107, 111]}, "zero_point_energy_eV": 5.0, "atoms_Å": "Y 0.000 0.000 0.000; N -1.989 0.909 -0.201; H -2.667 1.045 0.542; H -2.435 1.211 -1.060; C 1.970 0.215 -2.652; N 0.781 -0.292 -2.024; C -0.036 -1.037 -2.947; H 2.629 -0.593 -3.049; H 1.749 0.885 -3.517; H 2.568 0.802 -1.934; H 0.479 -1.934 -3.362; H -0.955 -1.404 -2.449; H -0.367 -0.429 -3.823; C 1.222 2.671 1.564; N 1.393 1.362 0.997; C 2.765 0.927 1.052; H 1.829 3.449 1.042; H 1.515 2.720 2.639; H 0.166 2.983 1.495; H 2.876 -0.084 0.612; H 3.163 0.861 2.091; H 3.458 1.597 0.490"}}], "run_times": ["ωB97X-D3(BJ) relaxations of a neutral species, with its vibrations, and its single points in four functionals and with spin–orbit coupling, and its ions at that structure, its Hartree–Fock orbitals and its dipole in small fields, in PySCF, 3 runs (13 to 22 atoms): 616 to 1,394 s each on 8 vCPUs (AMD EPYC).", "CCSD(T) in a quadruple-zeta basis, in PySCF, 9 runs (19 to 22 atoms): 1,273 to 8,182 s each on 32 vCPUs (AMD EPYC, Intel Xeon).", "CCSD(T) in a quadruple-zeta basis, in PySCF, with no result as it passed its time limit: 21,604 s on 32 vCPUs (AMD EPYC).", "CCSD(T) in a quadruple-zeta basis, in PySCF, 2 runs (22 atoms): 10,121 to 11,677 s each on 60 vCPUs (AMD EPYC, Intel Xeon).", "search over the ions' shapes, conformers and spins, with the learned potential OrbMol-v2, 5 runs (3 to 22 atoms): 16 to 134 s each on 4 vCPUs (AMD EPYC).", "ωB97X-D3(BJ) relaxations of a cation, with its vibrations, and its single points in four functionals and with spin–orbit coupling, in PySCF, 3 runs (13 to 22 atoms): 361 to 1,689 s each on 8 vCPUs (AMD EPYC).", "ωB97X-D3(BJ) relaxations of an anion, with its vibrations, and its single points in four functionals and with spin–orbit coupling, in PySCF, 3 runs (13 to 22 atoms): 440 to 2,382 s each on 8 vCPUs (AMD EPYC, Intel Xeon).", "CCSD(T) in a quadruple-zeta basis, in PySCF, with no result as it ran out of memory: 7,145 s on 32 vCPUs (AMD EPYC).", "ωB97X-D3(BJ) relaxations of a neutral species, with its vibrations, and its single points in four functionals and with spin–orbit coupling, and its ions at that structure, its Hartree–Fock orbitals and its dipole in small fields, in PySCF, 2 runs (3 to 9 atoms): 36 to 333 s each on 4 vCPUs (AMD EPYC).", "CCSD(T) in a quadruple-zeta basis, in PySCF, 6 runs (3 to 9 atoms): 9 to 250 s each on 4 vCPUs (AMD EPYC, Intel Xeon).", "ωB97X-D3(BJ) relaxations of a cation, with its vibrations, and its single points in four functionals and with spin–orbit coupling, in PySCF, 2 runs (3 to 9 atoms): 22 to 185 s each on 4 vCPUs (AMD EPYC, Intel Xeon).", "ωB97X-D3(BJ) relaxations of an anion, with its vibrations, and its single points in four functionals and with spin–orbit coupling, in PySCF, 2 runs (3 to 9 atoms): 26 to 236 s each on 4 vCPUs (AMD EPYC).", "search over shapes, conformers and spins, with the learned potential OrbMol-v2 (13 atoms): 30 s on 4 vCPUs (AMD EPYC).", "CCSD(T) in a quadruple-zeta basis, in PySCF, 6 runs (13 atoms): 190 to 1,627 s each on 16 vCPUs (AMD EPYC)."]}